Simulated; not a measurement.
{"formula": "Cs2U3HfO12", "space_group": "R-3m", "property": "electric field gradients and quadrupole couplings", "method": {"name": "r²SCAN", "program": "dft", "known_error": "In our tests on 74 crystals, 83 quadrupole couplings of various elements lay typically 10% from the measured ones, and within 25% four times in five, though small ones can be far off."}, "notes": ["The gradients are for atoms at rest. Vzz is the tensor's principal value of largest size. A coupling is the size of eQVzz/h, for the isotope's tabulated quadrupole moment Q (Stone, IAEA, INDC(NDS)-0833, 2021). A site's number counts its element's sites in the structure's order. The gradients are calculated with harder PAW data than usual, which can change the gradients at elements other than U by about a tenth.", "Spin–orbit coupling is left out, which can move the gradients at and beside U and Hf. In our tests it moved some heavy elements' by next to nothing, and Bi's in Bi₂Se₃ by over half.", "The remaining notes are on the crystal's structure and ground state.", "Where empty 5f levels set the gap, that in r²SCAN can be far narrower than a hybrid functional's, and we haven't tested it against measurement.", "With spin–orbit coupling a gap in r²SCAN is usually too narrow, so it needn't be nearer the real one than the gap without."], "caution": "Some of these results are doubtful; see the notes after them.", "structure": {"cell": {"a": 7.924, "c": 18.533}, "sites": [["Cs", "6c", 0, 0, 0.3735], ["U", "9d", 0.5, 0, 0.5], ["Hf", "3a", 0, 0, 0], ["O", "18h", 0.1247, 0.8753, 0.9367], ["O", "18h", 0.1272, 0.8728, 0.1905]], "relaxed_in": "r²SCAN", "starting_structure": "a calculated one from the Alexandria database"}, "values": {"sites": {"Cs": {"Vzz_1e21_V_per_m2": 0.45, "asymmetry": 0.0, "isotope": "133Cs", "quadrupole_coupling_size_MHz": 0.038, "highest_NQR_line_MHz": 0.008}, "U": {"Vzz_1e21_V_per_m2": 10.3, "asymmetry": 0.96, "Vzz_axis": "at 21° to its shortest bond (to O)"}, "Hf": {"Vzz_1e21_V_per_m2": 1.03, "asymmetry": 0.0, "isotope": "177Hf", "quadrupole_coupling_size_MHz": 84.1, "highest_NQR_line_MHz": 18.0}, "O1": {"Vzz_1e21_V_per_m2": 1.97, "asymmetry": 0.4, "isotope": "17O", "quadrupole_coupling_size_MHz": 1.22, "highest_NQR_line_MHz": 0.354}, "O2": {"Vzz_1e21_V_per_m2": 2.11, "asymmetry": 0.82, "isotope": "17O", "quadrupole_coupling_size_MHz": 1.3, "highest_NQR_line_MHz": 0.355}}}, "ground_state": {"method": "r²SCAN", "program": "dft", "energy_above_hull_meV_per_atom": 0, "magnetic_order": "none"}, "notes_on_the_results": {"notes": ["Where the asymmetry is near 1, Vzz's sign and axis say little."]}, "run_times": {"this_property": ["r²SCAN single point with electric field gradients (18 atoms, 5×5×5 k-mesh, 800 eV cutoff): 3.5 min on 4 vCPUs (Intel Xeon)."]}}